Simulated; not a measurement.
{"formula": "SrRh4As12", "space_group": "Im-3", "property": "Bader charges", "method": {"name": "r²SCAN, with Bader's analysis of the density", "program": "our DFT code", "known_error": "In our tests on over 100 crystals, our DFT code's and VASP's mean charges of an element differed by 0.01 e in the median, and by about 0.3 e at most, in perchlorates, where our DFT code's match a calculation with all the electrons."}, "notes": ["A Bader charge is not an oxidation state: in a salt it's usually smaller, and in an alloy it also counts how the atoms share the space.", "Our own script averages the atoms' charges, and gives any maximum of the density on a bond between two like atoms of a non-metal or metalloid to those atoms.", "Electrons between the atoms, as in an electride, count as an atom's unless the density has a maximum there."], "values": {"mean_charges_e": {"Sr": 1.44, "Rh": -0.18, "As": -0.06}, "mean_basin_volumes_Å3": {"Sr": 17.7, "Rh": 17.0, "As": 19.4}}, "structure": {"cell": {"a": 8.604}, "sites": [["Sr", "2a", 0, 0, 0], ["Rh", "8c", 0.25, 0.25, 0.25], ["As", "24g", 0, 0.1478, 0.3503]], "relaxed_in": "r²SCAN", "starting_structure": "a calculated one from the Alexandria database"}, "ground_state": {"method": "r²SCAN", "program": "our DFT code", "energy_above_hull_meV_per_atom": 47, "magnetic_order": "none"}, "run_times": {"this_property": ["Our DFT code, r²SCAN single point with Bader charges (17 atoms, 256 k-points): 29 s on 4 vCPUs (AMD EPYC)."]}}